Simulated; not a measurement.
{"formula": "WRu7", "space_group": "P-6m2", "property": "dilute substitutional solute", "of": {"solute": "Sn"}, "method": {"name": "r²SCAN supercell, relaxed in a fixed cell and corrected for its strain", "program": "dft", "known_error": "In pure non-magnetic metals, plain r²SCAN missed 22 measured heats of solution by 0.13 eV on average and up to 0.5, 32 changes of volume by 0.6 Å³ and up to 3.8, with transition metals' the worst, and 18 bindings with a vacancy by 0.07 eV and up to 0.2, and all three heats at saturation were 0.3 to 0.7 eV too high; no compound was checked."}, "notes": ["One atom of Sn took the place of one of Ru or W in a supercell of 48 atoms that repeats every 9.4 Å, and the atoms were relaxed in the fixed cell. Each of four unlike sites was calculated.", "No site between the atoms was calculated. Each relaxation kept its starting symmetry, so a lower form with less would have been missed. Zero-point motion and the entropy of vibrations are left out.", "An element's sites are numbered in the order in which the structure lists them.", "The values leave out spin–orbit coupling."], "structure": {"cell": {"a": 5.44, "c": 4.299}, "sites": [["W", "1a", 0, 0, 0], ["Ru", "1d", "1/3", "2/3", 0.5], ["Ru", "3j", 0.4966, 0.5034, 0], ["Ru", "3k", 0.8309, 0.1691, 0.5]], "relaxed_in": "r²SCAN", "starting_structure": "an ordered model of a disordered alloy, made by putting other elements into a structure from the Materials Project or the Crystallography Open Database and relaxing it with the learned potential PET-OMat"}, "values": {"replaces": "Ru", "site": ["Ru", "3j", 0.4966, 0.5034, 0], "heat_of_solution_from_its_element_eV": 0.72, "chemical_potential_of_the_replaced_atom_for_that_heat_from_its_element_eV": -0.01, "heat_of_solution_at_saturation_eV": 0.96, "change_of_volume_Å3_per_solute_atom": 5.8}, "ground_state": {"method": "r²SCAN", "program": "dft", "energy_above_hull_meV_per_atom": 0, "magnetic_order": "none"}, "notes_on_the_results": {"notes": ["Its heat of solution on Ru2 is 0.72 eV, counted from grey Sn (space group Fd-3m). That is for the growth of the host that favours the solute most, with a chemical potential, counted from the element at 0 K, of −0.01 eV for Ru, in equilibrium with solid W₃Ru₁₃ from our own calculations. It would be 0.76 eV on Ru3, 0.89 eV on Ru1 and 1.04 eV on W, in the growth that favours each. So those differences aren't site preferences. In a growth in which the host is poorest in Ru, the Sn prefers the site of Ru2 to that of W by 0.42 eV. In a growth in which the host is poorest in W, the Sn prefers the site of Ru2 to that of W by 0.31 eV. At saturation the heat on Ru2 is 0.96 eV, with chemical potentials, counted from the elements at 0 K, of −0.24 eV for Sn and −0.01 eV for Ru, in equilibrium with solid W₃Ru₁₃ from our own calculations and solid Ru₂Sn₃ from the Materials Project. That heat depends on how stable solid W₃Ru₁₃ really is, for which only a predicted structure was used. The higher that is, the less dissolves. r²SCAN puts grey tin about 0.1 eV too low beside the metal, which raises a heat that is counted from it.", "Relaxing moves the nearest atoms: 10 Ru by 0.06 Å outwards on average; 2 W by 0.09 Å outwards on average. By the cell's stress and the host's bulk modulus, each atom of Sn would swell the crystal by 5.8 Å³, or 42% of a mean atom's volume. For the fixed cell's strain, 0.03 eV has been taken off its energy there. No moment was put on the solute."]}, "run_times": {"this_property": ["Choice of a supercell: 3 s on 16 vCPUs (AMD EPYC).", "r²SCAN single point, 3 runs (8 atoms, 1,296 k-points): 21 to 28 s each on 4 vCPUs, summing to 70 s.", "r²SCAN single point, 8 runs (48 atoms): from 43 s (3×3×3 k-mesh, spin-polarised) to 3.8 min (6×6×6 k-mesh) on 16 vCPUs (AMD EPYC), summing to 14 min.", "r²SCAN relaxation in a fixed cell, 8 runs (48 atoms, 3×3×3 k-mesh): from 29 s to 73 s (both of those: 4 steps) on 16 vCPUs (AMD EPYC), summing to 6.7 min.", "Together these used 5.7 vCPU-hours.", "Its runs, timed or not, include those on the perfect crystal, but not any shared ones behind its elements' energies and its competing phases."]}}